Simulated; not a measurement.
{"material": "amorphous Ga₀.₈Zr₀.₂O₁.₆ on GaN", "family": "amorphous insulators on GaN and silicon carbide", "design": {"channel": "GaN", "host": "Ga", "guest": "Zr", "share": 0.2, "nitrogen": 0}, "what": "one periodic stack of amorphous Ga₀.₈Zr₀.₂O₁.₆ and GaN(0001), with two interfaces", "formula": "Ga156Zr9H18N120O81", "method": "Quenched from the melt with the learned potential PET-MAD, and partly relaxed in r²SCAN with the channel's inner planes held. The barriers use this stack's line-up, HSE06 edges for the channel, and dielectric-dependent PBE0 edges for the vibrating glass. The channel is two mirrored halves, whose backs are capped with hydrogen and face each other across a gap.", "check_against_measurements": {"summary": "Barriers for holes were compared with 18 photoemission values from three groups, mostly of simple oxides on GaN. A change of insulator within one group's values was 0.63 eV off, against 1.03 eV for predicting no change, but among the metal oxides alone it was hardly better than predicting no change. Barriers for electrons failed the same check (1.6 eV off, no better than no change), and oxynitrides, the interface's own dipole and the other properties are unchecked.", "properties": {"barrier for holes": {"bar": "missed, with an error in a change of 0.63 eV, where 0.5 was allowed and predicting no change gives 1.03", "least_change_taken_as_resolved": "0.65 eV"}}, "failed": {"barrier for electrons": "an error in a change of 1.63 eV, against a bar of 0.50 and 1.60 for predicting no change"}}, "known_limit": "Against 12 measured cases on GaN and SiC, ten of this method's conduction edges were within about 0.8 eV, as often high as low. MgO's was about 3 eV too low, and that of an oxide of Al and Ti 1.5 eV too high. So a change in the barrier for electrons between insulators was no better than predicting none.", "caveats": ["By our own rule, a cell is partly crystallised if its cations' strongest Bragg peak is over half a perfect crystal's. Glassy ones have 0.15 to 0.4 of it, and some lie between.", "The hybrid's gaps of these glasses can miss those of real films by about 2 eV either way. Silica's is 9.9 eV against a measured 8.9 (Afanas'ev and Stesmans, 2000), and MgO's barriers on GaN are 2.3 eV for holes and 0.1 for electrons, against a measured 1.2 and 2.8 (Supardan and colleagues, 2019)."], "against_photoemission": "This very pair wasn't compared. In the check's Ga₂O₃ on GaN, the insulator's conduction edge over the channel's valence edge is 0.38 eV below one group's measured value, and the barrier for holes is within 0.1 eV of one group's measured value. This design may miss by another amount.", "quench_ps": 14.1, "partly_crystallised": false, "strongest_bragg_peak_of_the_cations": 0.234, "barriers_ev": {"electrons": 0.772, "holes": 1.199}, "r2scan_gap_at_one_k_point_ev": 2.403, "largest_force_left_ev_angstrom": 0.364, "structure_from_learned_potential": {"lattice_angstrom": [[9.567, 5.524, 0.0], [-9.567, 5.524, 0.0], [0.0, 0.0, 46.283]], "sites_fractional": [["Ga", 0.9988, 0.4997, 0.6035], ["Ga", 0.1658, 0.8323, 0.6047], ["Ga", 0.9966, 0.9969, 0.6054], ["Ga", 0.1624, 0.3298, 0.6079], ["Ga", 0.332, 0.6624, 0.6047], ["Ga", 0.3291, 0.1692, 0.6069], ["Ga", 0.4955, 0.4991, 0.6092], ["Ga", 0.6622, 0.8288, 0.609], ["Ga", 0.4972, 0.0012, 0.6049], ["Ga", 0.6667, 0.3344, 0.6045], ["Ga", 0.8316, 0.6685, 0.6065], ["Ga", 0.832, 0.1632, 0.6061], ["N", 0.1674, 0.6668, 0.5913], ["N", 0.3307, 0.0024, 0.5922], ["N", 0.1626, 0.1649, 0.5923], ["N", 0.3291, 0.4943, 0.5923], ["N", 0.499, 0.8335, 0.5932], ["N", 0.4982, 0.3341, 0.5935], ["N", 0.6622, 0.6636, 0.5933], ["N", 0.8268, 0.9949, 0.5925], ["N", 0.6663, 0.1663, 0.5919], ["N", 0.8321, 0.5022, 0.5916], ["N", 0.9993, 0.8305, 0.5919], ["N", 0.998, 0.3313, 0.5926], ["Ga", 0.1672, 0.667, 0.5495], ["Ga", 0.3329, 0.0008, 0.55], ["Ga", 0.1662, 0.1666, 0.5504], ["Ga", 0.3329, 0.4984, 0.5505], ["Ga", 0.5008, 0.8334, 0.5505], ["Ga", 0.4994, 0.3339, 0.5508], ["Ga", 0.6656, 0.6661, 0.551], ["Ga", 0.8318, 0.9987, 0.5505], ["Ga", 0.6672, 0.1667, 0.5499], ["Ga", 0.8331, 0.5009, 0.5497], ["Ga", 0.9996, 0.8327, 0.55], ["Ga", 0.0003, 0.3325, 0.5503], ["N", 0.0, 0.5, 0.5363], ["N", 0.1667, 0.8333, 0.5363], ["N", 0.0, 0.0, 0.5363], ["N", 0.1667, 0.3333, 0.5363], ["N", 0.3333, 0.6667, 0.5363], ["N", 0.3333, 0.1667, 0.5363], ["N", 0.5, 0.5, 0.5363], ["N", 0.6667, 0.8333, 0.5363], ["N", 0.5, 0.0, 0.5363], ["N", 0.6667, 0.3333, 0.5363], ["N", 0.8333, 0.6667, 0.5363], ["N", 0.8333, 0.1667, 0.5363], ["Ga", 0.0, 0.5, 0.494], ["Ga", 0.1667, 0.8333, 0.494], ["Ga", 0.0, 0.0, 0.494], ["Ga", 0.1667, 0.3333, 0.494], ["Ga", 0.3333, 0.6667, 0.494], ["Ga", 0.3333, 0.1667, 0.494], ["Ga", 0.5, 0.5, 0.494], ["Ga", 0.6667, 0.8333, 0.494], ["Ga", 0.5, 0.0, 0.494], ["Ga", 0.6667, 0.3333, 0.494], ["Ga", 0.8333, 0.6667, 0.494], ["Ga", 0.8333, 0.1667, 0.494], ["N", 0.1667, 0.6667, 0.4802], ["N", 0.3333, 1.0, 0.4802], ["N", 0.1667, 0.1667, 0.4802], ["N", 0.3333, 0.5, 0.4802], ["N", 0.5, 0.8333, 0.4802], ["N", 0.5, 0.3333, 0.4802], ["N", 0.6667, 0.6667, 0.4802], ["N", 0.8333, 1.0, 0.4802], ["N", 0.6667, 0.1667, 0.4802], ["N", 0.8333, 0.5, 0.4802], ["N", 0.0, 0.8333, 0.4802], ["N", 1.0, 0.3333, 0.4802], ["Ga", 0.1667, 0.6667, 0.4379], ["Ga", 0.3333, 1.0, 0.4379], ["Ga", 0.1667, 0.1667, 0.4379], ["Ga", 0.3333, 0.5, 0.4379], ["Ga", 0.5, 0.8333, 0.4379], ["Ga", 0.5, 0.3333, 0.4379], ["Ga", 0.6667, 0.6667, 0.4379], ["Ga", 0.8333, 1.0, 0.4379], ["Ga", 0.6667, 0.1667, 0.4379], ["Ga", 0.8333, 0.5, 0.4379], ["Ga", 0.0, 0.8333, 0.4379], ["Ga", 1.0, 0.3333, 0.4379], ["N", 0.0, 0.5, 0.424], ["N", 0.1667, 0.8333, 0.424], ["N", 0.0, 0.0, 0.424], ["N", 0.1667, 0.3333, 0.424], ["N", 0.3333, 0.6667, 0.424], ["N", 0.3333, 0.1667, 0.424], ["N", 0.5, 0.5, 0.424], ["N", 0.6667, 0.8333, 0.424], ["N", 0.5, 0.0, 0.424], ["N", 0.6667, 0.3333, 0.424], ["N", 0.8333, 0.6667, 0.424], ["N", 0.8333, 0.1667, 0.424], ["Ga", 0.0, 0.5, 0.3818], ["Ga", 0.1667, 0.8333, 0.3818], ["Ga", 0.0, 0.0, 0.3818], ["Ga", 0.1667, 0.3333, 0.3818], ["Ga", 0.3333, 0.6667, 0.3818], ["Ga", 0.3333, 0.1667, 0.3818], ["Ga", 0.5, 0.5, 0.3818], ["Ga", 0.6667, 0.8333, 0.3818], ["Ga", 0.5, 0.0, 0.3818], ["Ga", 0.6667, 0.3333, 0.3818], ["Ga", 0.8333, 0.6667, 0.3818], ["Ga", 0.8333, 0.1667, 0.3818], ["N", 0.1667, 0.6667, 0.3679], ["N", 0.3333, 1.0, 0.3679], ["N", 0.1667, 0.1667, 0.3679], ["N", 0.3333, 0.5, 0.3679], ["N", 0.5, 0.8333, 0.3679], ["N", 0.5, 0.3333, 0.3679], ["N", 0.6667, 0.6667, 0.3679], ["N", 0.8333, 1.0, 0.3679], ["N", 0.6667, 0.1667, 0.3679], ["N", 0.8333, 0.5, 0.3679], ["N", 0.0, 0.8333, 0.3679], ["N", 1.0, 0.3333, 0.3679], ["H", 0.3333, 1.0, 0.3459], ["H", 0.1667, 0.1667, 0.3459], ["H", 0.3333, 0.5, 0.3459], ["H", 0.5, 0.8333, 0.3459], ["H", 0.6667, 0.6667, 0.3459], ["H", 0.6667, 0.1667, 0.3459], ["H", 0.8333, 0.5, 0.3459], ["H", 0.0, 0.8333, 0.3459], ["H", 1.0, 0.3333, 0.3459], ["Ga", 0.0016, 0.5012, 0.0016], ["Ga", 0.1688, 0.8341, 0.0014], ["Ga", 0.0017, 0.0009, 0.9994], ["Ga", 0.1618, 0.3308, 0.0026], ["Ga", 0.3453, 0.6639, 0.0016], ["Ga", 0.333, 0.1681, 0.001], ["Ga", 0.491, 0.513, 0.0006], ["Ga", 0.6667, 0.8347, 0.998], ["Ga", 0.4951, 0.9957, 0.9974], ["Ga", 0.6658, 0.3354, 0.9992], ["Ga", 0.8329, 0.663, 0.9988], ["Ga", 0.8313, 0.1652, 0.998], ["N", 0.1742, 0.6674, 0.0133], ["N", 0.3343, 0.002, 0.0143], ["N", 0.1649, 0.1652, 0.0145], ["N", 0.3227, 0.4918, 0.0173], ["N", 0.5042, 0.8375, 0.0141], ["N", 0.4977, 0.3415, 0.0123], ["N", 0.6693, 0.6689, 0.0127], ["N", 0.8346, 0.0013, 0.0129], ["N", 0.6636, 0.1642, 0.0117], ["N", 0.8346, 0.5001, 0.0145], ["N", 0.9983, 0.8323, 0.0131], ["N", 0.9939, 0.3306, 0.0139], ["Ga", 0.1682, 0.6668, 0.056], ["Ga", 0.3344, 0.0004, 0.0561], ["Ga", 0.1664, 0.166, 0.0564], ["Ga", 0.3324, 0.499, 0.0579], ["Ga", 0.5014, 0.835, 0.0559], ["Ga", 0.4998, 0.3348, 0.0553], ["Ga", 0.6676, 0.6676, 0.0554], ["Ga", 0.8334, 0.0003, 0.0552], ["Ga", 0.6663, 0.1659, 0.0548], ["Ga", 0.8332, 0.5001, 0.0561], ["Ga", 0.9993, 0.8333, 0.0557], ["Ga", 0.9986, 0.3324, 0.0562], ["N", 0.0, 0.5, 0.0699], ["N", 0.1667, 0.8333, 0.0699], ["N", 0.0, 0.0, 0.0699], ["N", 0.1667, 0.3333, 0.0699], ["N", 0.3333, 0.6667, 0.0699], ["N", 0.3333, 0.1667, 0.0699], ["N", 0.5, 0.5, 0.0699], ["N", 0.6667, 0.8333, 0.0699], ["N", 0.5, 0.0, 0.0699], ["N", 0.6667, 0.3333, 0.0699], ["N", 0.8333, 0.6667, 0.0699], ["N", 0.8333, 0.1667, 0.0699], ["Ga", 0.0, 0.5, 0.1122], ["Ga", 0.1667, 0.8333, 0.1122], ["Ga", 0.0, 0.0, 0.1122], ["Ga", 0.1667, 0.3333, 0.1122], ["Ga", 0.3333, 0.6667, 0.1122], ["Ga", 0.3333, 0.1667, 0.1122], ["Ga", 0.5, 0.5, 0.1122], ["Ga", 0.6667, 0.8333, 0.1122], ["Ga", 0.5, 0.0, 0.1122], ["Ga", 0.6667, 0.3333, 0.1122], ["Ga", 0.8333, 0.6667, 0.1122], ["Ga", 0.8333, 0.1667, 0.1122], ["N", 0.1667, 0.6667, 0.1261], ["N", 0.3333, 1.0, 0.1261], ["N", 0.1667, 0.1667, 0.1261], ["N", 0.3333, 0.5, 0.1261], ["N", 0.5, 0.8333, 0.1261], ["N", 0.5, 0.3333, 0.1261], ["N", 0.6667, 0.6667, 0.1261], ["N", 0.8333, 1.0, 0.1261], ["N", 0.6667, 0.1667, 0.1261], ["N", 0.8333, 0.5, 0.1261], ["N", 0.0, 0.8333, 0.1261], ["N", 1.0, 0.3333, 0.1261], ["Ga", 0.1667, 0.6667, 0.1683], ["Ga", 0.3333, 1.0, 0.1683], ["Ga", 0.1667, 0.1667, 0.1683], ["Ga", 0.3333, 0.5, 0.1683], ["Ga", 0.5, 0.8333, 0.1683], ["Ga", 0.5, 0.3333, 0.1683], ["Ga", 0.6667, 0.6667, 0.1683], ["Ga", 0.8333, 1.0, 0.1683], ["Ga", 0.6667, 0.1667, 0.1683], ["Ga", 0.8333, 0.5, 0.1683], ["Ga", 0.0, 0.8333, 0.1683], ["Ga", 1.0, 0.3333, 0.1683], ["N", 0.0, 0.5, 0.1822], ["N", 0.1667, 0.8333, 0.1822], ["N", 0.0, 0.0, 0.1822], ["N", 0.1667, 0.3333, 0.1822], ["N", 0.3333, 0.6667, 0.1822], ["N", 0.3333, 0.1667, 0.1822], ["N", 0.5, 0.5, 0.1822], ["N", 0.6667, 0.8333, 0.1822], ["N", 0.5, 0.0, 0.1822], ["N", 0.6667, 0.3333, 0.1822], ["N", 0.8333, 0.6667, 0.1822], ["N", 0.8333, 0.1667, 0.1822], ["Ga", 0.0, 0.5, 0.2245], ["Ga", 0.1667, 0.8333, 0.2245], ["Ga", 0.0, 0.0, 0.2245], ["Ga", 0.1667, 0.3333, 0.2245], ["Ga", 0.3333, 0.6667, 0.2245], ["Ga", 0.3333, 0.1667, 0.2245], ["Ga", 0.5, 0.5, 0.2245], ["Ga", 0.6667, 0.8333, 0.2245], ["Ga", 0.5, 0.0, 0.2245], ["Ga", 0.6667, 0.3333, 0.2245], ["Ga", 0.8333, 0.6667, 0.2245], ["Ga", 0.8333, 0.1667, 0.2245], ["N", 0.1667, 0.6667, 0.2383], ["N", 0.3333, 1.0, 0.2383], ["N", 0.1667, 0.1667, 0.2383], ["N", 0.3333, 0.5, 0.2383], ["N", 0.5, 0.8333, 0.2383], ["N", 0.5, 0.3333, 0.2383], ["N", 0.6667, 0.6667, 0.2383], ["N", 0.8333, 1.0, 0.2383], ["N", 0.6667, 0.1667, 0.2383], ["N", 0.8333, 0.5, 0.2383], ["N", 0.0, 0.8333, 0.2383], ["N", 1.0, 0.3333, 0.2383], ["H", 0.3333, 1.0, 0.2603], ["H", 0.1667, 0.1667, 0.2603], ["H", 0.3333, 0.5, 0.2603], ["H", 0.5, 0.8333, 0.2603], ["H", 0.6667, 0.6667, 0.2603], ["H", 0.6667, 0.1667, 0.2603], ["H", 0.8333, 0.5, 0.2603], ["H", 0.0, 0.8333, 0.2603], ["H", 1.0, 0.3333, 0.2603], ["Ga", 0.8453, 0.5101, 0.66], ["O", 0.3131, 0.0015, 0.6999], ["O", 0.1564, 0.8237, 0.9614], ["O", 0.8163, 0.1779, 0.7937], ["Ga", 0.6468, 0.4934, 0.707], ["O", 0.4436, 0.0147, 0.8021], ["O", 0.6289, 0.164, 0.6982], ["O", 0.0179, 0.5075, 0.9611], ["O", 0.6656, 0.3466, 0.9608], ["O", 0.0147, 0.6637, 0.9067], ["Zr", 0.664, 0.4725, 0.9316], ["Ga", 0.3188, 0.3337, 0.672], ["O", 0.1073, 0.1933, 0.8551], ["O", 0.0642, 0.9037, 0.8619], ["Ga", 0.919, 0.491, 0.891], ["O", 0.5089, 0.7165, 0.8419], ["Ga", 0.7874, 0.1952, 0.7185], ["O", 0.3101, 0.8502, 0.8544], ["Ga", 0.972, 0.3171, 0.7702], ["O", 0.0376, 0.4771, 0.7949], ["O", 0.1982, 0.8354, 0.6453], ["O", 0.828, 0.8537, 0.7584], ["O", 0.6485, 0.6558, 0.9188], ["Ga", 0.0623, 0.8964, 0.7913], ["O", 0.4855, 0.3322, 0.6944], ["Ga", 0.18, 0.1848, 0.9442], ["O", 0.7019, 0.3424, 0.6443], ["O", 0.3637, 0.1359, 0.8519], ["O", 0.6275, 0.9, 0.8015], ["O", 0.0126, 0.0292, 0.9586], ["Ga", 0.4478, 0.8111, 0.7286], ["O", 0.1018, 0.6446, 0.6949], ["Ga", 0.793, 0.132, 0.8333], ["O", 0.4492, 0.9523, 0.9591], ["Zr", 0.7083, 0.7824, 0.8183], ["Ga", 0.2232, 0.3833, 0.7279], ["O", 0.3529, 0.4102, 0.758], ["O", 0.9496, 0.5666, 0.8518], ["O", 0.2767, 0.7979, 0.7425], ["Ga", 0.488, 0.3593, 0.7673], ["O", 0.925, 0.2967, 0.8511], ["O", 0.0067, 0.5286, 0.6432], ["O", 0.4987, 0.0402, 0.6446], ["Ga", 0.3261, 0.0102, 0.6601], ["O", 0.0451, 0.21, 0.7544], ["O", 0.5219, 0.9842, 0.75], ["Ga", 0.1527, 0.6467, 0.7723], ["O", 0.8302, 0.9861, 0.8419], ["O", 0.4413, 0.1874, 0.7494], ["O", 0.6014, 0.8586, 0.8995], ["Ga", 0.4592, 0.6476, 0.6714], ["O", 0.3852, 0.4017, 0.865], ["Ga", 0.3622, 0.5387, 0.8481], ["O", 0.0076, 0.6395, 0.7463], ["O", 0.6372, 0.502, 0.7473], ["Ga", 0.257, 0.9639, 0.872], ["O", 0.9028, 0.7803, 0.8119], ["Ga", 0.6641, 0.6903, 0.7475], ["Zr", 0.825, 0.8364, 0.6716], ["Ga", 0.0109, 0.668, 0.9449], ["O", 0.5934, 0.6274, 0.7914], ["O", 0.3384, 0.4878, 0.6953], ["O", 0.2959, 0.1304, 0.9619], ["O", 0.2671, 0.0099, 0.909], ["Ga", 0.6816, 0.0261, 0.7719], ["O", 0.454, 0.6313, 0.9727], ["Ga", 0.5108, 0.1646, 0.8283], ["O", 0.8872, 0.9681, 0.9024], ["O", 0.1572, 0.2274, 0.7015], ["O", 0.6419, 0.7886, 0.6487], ["O", 0.3165, 0.6434, 0.6444], ["Ga", 0.9334, 0.7255, 0.849], ["O", 0.8407, 0.6408, 0.959], ["Ga", 0.7229, 0.7978, 0.8908], ["O", 0.9687, 0.8561, 0.7039], ["Zr", 0.961, 0.0228, 0.7331], ["O", 0.4607, 0.4902, 0.6483], ["O", 0.1608, 0.3326, 0.9622], ["O", 0.3171, 0.1641, 0.6473], ["Zr", 0.4326, 0.8451, 0.8256], ["O", 0.765, 0.7232, 0.8593], ["O", 0.1704, 0.0773, 0.8045], ["Ga", 0.0167, 0.3534, 0.9444], ["O", 0.8658, 0.1775, 0.9564], ["Ga", 0.1782, 0.6639, 0.6598], ["O", 0.4549, 0.7932, 0.6908], ["O", 0.6729, 0.6735, 0.7034], ["Ga", 0.469, 0.1731, 0.7105], ["O", 0.1746, 0.8137, 0.7926], ["O", 0.1806, 0.4971, 0.8574], ["O", 0.7365, 0.4211, 0.8986], ["Ga", 0.9801, 0.0143, 0.8658], ["O", 0.9589, 0.9565, 0.6431], ["O", 0.9381, 0.315, 0.6948], ["Ga", 0.0317, 0.4731, 0.8337], ["O", 0.8231, 0.1577, 0.6463], ["O", 0.812, 0.4909, 0.6986], ["Ga", 0.9764, 0.4849, 0.7203], ["Ga", 0.6731, 0.1721, 0.6593], ["O", 0.6154, 0.0925, 0.8432], ["O", 0.8853, 0.0319, 0.6922], ["Ga", 0.3142, 0.982, 0.9438], ["Ga", 0.0005, 0.209, 0.6739], ["O", 0.3565, 0.5696, 0.9086], ["Zr", 0.1028, 0.8037, 0.7191], ["O", 0.319, 0.4378, 0.813], ["O", 0.1278, 0.9526, 0.7516], ["O", 0.1675, 0.2595, 0.909], ["Zr", 0.2846, 0.2447, 0.8285], ["O", 0.8292, 0.6602, 0.6471], ["O", 0.1327, 0.4812, 0.7431], ["O", 0.6943, 0.873, 0.9585], ["O", 0.4819, 0.2942, 0.8056], ["O", 0.456, 0.3771, 0.931], ["Ga", 0.8515, 0.0088, 0.9408], ["Ga", 0.079, 0.3208, 0.8775], ["Zr", 0.5098, 0.7196, 0.9305], ["O", 0.4987, 0.7007, 0.7491], ["O", 0.7771, 0.0457, 0.7381], ["O", 0.3233, 0.683, 0.7949], ["O", 0.148, 0.2985, 0.6475], ["Ga", 0.4028, 0.572, 0.7816], ["Ga", 0.357, 0.4049, 0.9041], ["O", 0.8466, 0.3365, 0.7455], ["Zr", 0.339, 0.9813, 0.7661], ["O", 0.9935, 0.3771, 0.9056]]}, "structure_after_r2scan": {"lattice_angstrom": [[9.567, 5.524, 0.0], [-9.567, 5.524, 0.0], [0.0, 0.0, 46.283]], "sites_fractional": [["Ga", 0.0, 0.5018, 0.6036], ["Ga", 0.1684, 0.8356, 0.6048], ["Ga", 0.9983, 0.9985, 0.6055], ["Ga", 0.1651, 0.3321, 0.6081], ["Ga", 0.3343, 0.6647, 0.6049], ["Ga", 0.3316, 0.1722, 0.6071], ["Ga", 0.4977, 0.5018, 0.6093], ["Ga", 0.6647, 0.8308, 0.6093], ["Ga", 0.5004, 0.0036, 0.6049], ["Ga", 0.6686, 0.3361, 0.6048], ["Ga", 0.8332, 0.6704, 0.6068], ["Ga", 0.8348, 0.1655, 0.606], ["N", 0.1694, 0.6692, 0.5915], ["N", 0.3337, 0.0053, 0.5923], ["N", 0.1647, 0.167, 0.5925], ["N", 0.3311, 0.4966, 0.5925], ["N", 0.5012, 0.8355, 0.5934], ["N", 0.5006, 0.3368, 0.5936], ["N", 0.6642, 0.6658, 0.5934], ["N", 0.8287, 0.9968, 0.5925], ["N", 0.669, 0.1687, 0.5919], ["N", 0.8334, 0.504, 0.5917], ["N", 0.0011, 0.8321, 0.5919], ["N", 0.0008, 0.3338, 0.5927], ["Ga", 0.1675, 0.6674, 0.5496], ["Ga", 0.3334, 0.0013, 0.5501], ["Ga", 0.1664, 0.1669, 0.5505], ["Ga", 0.333, 0.4986, 0.5506], ["Ga", 0.5012, 0.8337, 0.5506], ["Ga", 0.4997, 0.3344, 0.5509], ["Ga", 0.6658, 0.6663, 0.5511], ["Ga", 0.8318, 0.9988, 0.5506], ["Ga", 0.6675, 0.1671, 0.5499], ["Ga", 0.8331, 0.5012, 0.5498], ["Ga", 0.9997, 0.8328, 0.5501], ["Ga", 0.0007, 0.3328, 0.5503], ["N", 0.0, 0.5, 0.5363], ["N", 0.1667, 0.8333, 0.5363], ["N", 0.0, 0.0, 0.5363], ["N", 0.1667, 0.3333, 0.5363], ["N", 0.3333, 0.6667, 0.5363], ["N", 0.3333, 0.1667, 0.5363], ["N", 0.5, 0.5, 0.5363], ["N", 0.6667, 0.8333, 0.5363], ["N", 0.5, 0.0, 0.5363], ["N", 0.6667, 0.3333, 0.5363], ["N", 0.8333, 0.6667, 0.5363], ["N", 0.8333, 0.1667, 0.5363], ["Ga", 0.0, 0.5, 0.494], ["Ga", 0.1667, 0.8333, 0.494], ["Ga", 0.0, 0.0, 0.494], ["Ga", 0.1667, 0.3333, 0.494], ["Ga", 0.3333, 0.6667, 0.494], ["Ga", 0.3333, 0.1667, 0.494], ["Ga", 0.5, 0.5, 0.494], ["Ga", 0.6667, 0.8333, 0.494], ["Ga", 0.5, 0.0, 0.494], ["Ga", 0.6667, 0.3333, 0.494], ["Ga", 0.8333, 0.6667, 0.494], ["Ga", 0.8333, 0.1667, 0.494], ["N", 0.1667, 0.6667, 0.4802], ["N", 0.3333, 1.0, 0.4802], ["N", 0.1667, 0.1667, 0.4802], ["N", 0.3333, 0.5, 0.4802], ["N", 0.5, 0.8333, 0.4802], ["N", 0.5, 0.3333, 0.4802], ["N", 0.6667, 0.6667, 0.4802], ["N", 0.8333, 1.0, 0.4802], ["N", 0.6667, 0.1667, 0.4802], ["N", 0.8333, 0.5, 0.4802], ["N", 0.0, 0.8333, 0.4802], ["N", 1.0, 0.3333, 0.4802], ["Ga", 0.1667, 0.6667, 0.4379], ["Ga", 0.3333, 1.0, 0.4379], ["Ga", 0.1667, 0.1667, 0.4379], ["Ga", 0.3333, 0.5, 0.4379], ["Ga", 0.5, 0.8333, 0.4379], ["Ga", 0.5, 0.3333, 0.4379], ["Ga", 0.6667, 0.6667, 0.4379], ["Ga", 0.8333, 1.0, 0.4379], ["Ga", 0.6667, 0.1667, 0.4379], ["Ga", 0.8333, 0.5, 0.4379], ["Ga", 0.0, 0.8333, 0.4379], ["Ga", 1.0, 0.3333, 0.4379], ["N", 0.0, 0.5, 0.424], ["N", 0.1667, 0.8333, 0.424], ["N", 0.0, 0.0, 0.424], ["N", 0.1667, 0.3333, 0.424], ["N", 0.3333, 0.6667, 0.424], ["N", 0.3333, 0.1667, 0.424], ["N", 0.5, 0.5, 0.424], ["N", 0.6667, 0.8333, 0.424], ["N", 0.5, 0.0, 0.424], ["N", 0.6667, 0.3333, 0.424], ["N", 0.8333, 0.6667, 0.424], ["N", 0.8333, 0.1667, 0.424], ["Ga", 0.0, 0.5, 0.3818], ["Ga", 0.1667, 0.8333, 0.3818], ["Ga", 0.0, 0.0, 0.3818], ["Ga", 0.1667, 0.3333, 0.3818], ["Ga", 0.3333, 0.6667, 0.3818], ["Ga", 0.3333, 0.1667, 0.3818], ["Ga", 0.5, 0.5, 0.3818], ["Ga", 0.6667, 0.8333, 0.3818], ["Ga", 0.5, 0.0, 0.3818], ["Ga", 0.6667, 0.3333, 0.3818], ["Ga", 0.8333, 0.6667, 0.3818], ["Ga", 0.8333, 0.1667, 0.3818], ["N", 0.1667, 0.6667, 0.3679], ["N", 0.3333, 1.0, 0.3679], ["N", 0.1667, 0.1667, 0.3679], ["N", 0.3333, 0.5, 0.3679], ["N", 0.5, 0.8333, 0.3679], ["N", 0.5, 0.3333, 0.3679], ["N", 0.6667, 0.6667, 0.3679], ["N", 0.8333, 1.0, 0.3679], ["N", 0.6667, 0.1667, 0.3679], ["N", 0.8333, 0.5, 0.3679], ["N", 0.0, 0.8333, 0.3679], ["N", 1.0, 0.3333, 0.3679], ["H", 0.3333, 1.0, 0.3459], ["H", 0.1667, 0.1667, 0.3459], ["H", 0.3333, 0.5, 0.3459], ["H", 0.5, 0.8333, 0.3459], ["H", 0.6667, 0.6667, 0.3459], ["H", 0.6667, 0.1667, 0.3459], ["H", 0.8333, 0.5, 0.3459], ["H", 0.0, 0.8333, 0.3459], ["H", 1.0, 0.3333, 0.3459], ["Ga", 0.0023, 0.4983, 0.0013], ["Ga", 0.1664, 0.8302, 0.0009], ["Ga", 0.0043, 0.001, 0.9993], ["Ga", 0.1646, 0.3291, 0.0009], ["Ga", 0.3464, 0.6636, 0.0019], ["Ga", 0.3327, 0.1673, 0.0008], ["Ga", 0.4949, 0.5148, 0.0003], ["Ga", 0.666, 0.8316, 0.9985], ["Ga", 0.4956, 0.9958, 0.999], ["Ga", 0.6645, 0.334, 0.9993], ["Ga", 0.8335, 0.6605, 0.9982], ["Ga", 0.8346, 0.1645, 0.998], ["N", 0.1744, 0.6658, 0.0132], ["N", 0.3331, 0.9996, 0.0138], ["N", 0.1673, 0.1659, 0.0147], ["N", 0.3249, 0.4912, 0.0166], ["N", 0.5047, 0.8393, 0.0149], ["N", 0.4978, 0.3407, 0.0126], ["N", 0.6727, 0.6682, 0.013], ["N", 0.8355, 0.0003, 0.0133], ["N", 0.6654, 0.1644, 0.0116], ["N", 0.8347, 0.4975, 0.014], ["N", 0.9983, 0.8296, 0.013], ["N", 0.9979, 0.3299, 0.0137], ["Ga", 0.1682, 0.6667, 0.0559], ["Ga", 0.3338, 0.0001, 0.056], ["Ga", 0.1665, 0.1667, 0.0563], ["Ga", 0.3322, 0.4983, 0.0575], ["Ga", 0.5015, 0.8351, 0.0564], ["Ga", 0.4995, 0.3348, 0.0554], ["Ga", 0.6682, 0.6675, 0.0557], ["Ga", 0.8337, 0.0004, 0.0553], ["Ga", 0.6668, 0.166, 0.0549], ["Ga", 0.8332, 0.5001, 0.0559], ["Ga", 0.9989, 0.8329, 0.0555], ["Ga", 0.9995, 0.3323, 0.056], ["N", 0.0, 0.5, 0.0699], ["N", 0.1667, 0.8333, 0.0699], ["N", 0.0, 0.0, 0.0699], ["N", 0.1667, 0.3333, 0.0699], ["N", 0.3333, 0.6667, 0.0699], ["N", 0.3333, 0.1667, 0.0699], ["N", 0.5, 0.5, 0.0699], ["N", 0.6667, 0.8333, 0.0699], ["N", 0.5, 0.0, 0.0699], ["N", 0.6667, 0.3333, 0.0699], ["N", 0.8333, 0.6667, 0.0699], ["N", 0.8333, 0.1667, 0.0699], ["Ga", 0.0, 0.5, 0.1122], ["Ga", 0.1667, 0.8333, 0.1122], ["Ga", 0.0, 0.0, 0.1122], ["Ga", 0.1667, 0.3333, 0.1122], ["Ga", 0.3333, 0.6667, 0.1122], ["Ga", 0.3333, 0.1667, 0.1122], ["Ga", 0.5, 0.5, 0.1122], ["Ga", 0.6667, 0.8333, 0.1122], ["Ga", 0.5, 0.0, 0.1122], ["Ga", 0.6667, 0.3333, 0.1122], ["Ga", 0.8333, 0.6667, 0.1122], ["Ga", 0.8333, 0.1667, 0.1122], ["N", 0.1667, 0.6667, 0.1261], ["N", 0.3333, 1.0, 0.1261], ["N", 0.1667, 0.1667, 0.1261], ["N", 0.3333, 0.5, 0.1261], ["N", 0.5, 0.8333, 0.1261], ["N", 0.5, 0.3333, 0.1261], ["N", 0.6667, 0.6667, 0.1261], ["N", 0.8333, 1.0, 0.1261], ["N", 0.6667, 0.1667, 0.1261], ["N", 0.8333, 0.5, 0.1261], ["N", 0.0, 0.8333, 0.1261], ["N", 1.0, 0.3333, 0.1261], ["Ga", 0.1667, 0.6667, 0.1683], ["Ga", 0.3333, 1.0, 0.1683], ["Ga", 0.1667, 0.1667, 0.1683], ["Ga", 0.3333, 0.5, 0.1683], ["Ga", 0.5, 0.8333, 0.1683], ["Ga", 0.5, 0.3333, 0.1683], ["Ga", 0.6667, 0.6667, 0.1683], ["Ga", 0.8333, 1.0, 0.1683], ["Ga", 0.6667, 0.1667, 0.1683], ["Ga", 0.8333, 0.5, 0.1683], ["Ga", 0.0, 0.8333, 0.1683], ["Ga", 1.0, 0.3333, 0.1683], ["N", 0.0, 0.5, 0.1822], ["N", 0.1667, 0.8333, 0.1822], ["N", 0.0, 0.0, 0.1822], ["N", 0.1667, 0.3333, 0.1822], ["N", 0.3333, 0.6667, 0.1822], ["N", 0.3333, 0.1667, 0.1822], ["N", 0.5, 0.5, 0.1822], ["N", 0.6667, 0.8333, 0.1822], ["N", 0.5, 0.0, 0.1822], ["N", 0.6667, 0.3333, 0.1822], ["N", 0.8333, 0.6667, 0.1822], ["N", 0.8333, 0.1667, 0.1822], ["Ga", 0.0, 0.5, 0.2245], ["Ga", 0.1667, 0.8333, 0.2245], ["Ga", 0.0, 0.0, 0.2245], ["Ga", 0.1667, 0.3333, 0.2245], ["Ga", 0.3333, 0.6667, 0.2245], ["Ga", 0.3333, 0.1667, 0.2245], ["Ga", 0.5, 0.5, 0.2245], ["Ga", 0.6667, 0.8333, 0.2245], ["Ga", 0.5, 0.0, 0.2245], ["Ga", 0.6667, 0.3333, 0.2245], ["Ga", 0.8333, 0.6667, 0.2245], ["Ga", 0.8333, 0.1667, 0.2245], ["N", 0.1667, 0.6667, 0.2383], ["N", 0.3333, 1.0, 0.2383], ["N", 0.1667, 0.1667, 0.2383], ["N", 0.3333, 0.5, 0.2383], ["N", 0.5, 0.8333, 0.2383], ["N", 0.5, 0.3333, 0.2383], ["N", 0.6667, 0.6667, 0.2383], ["N", 0.8333, 1.0, 0.2383], ["N", 0.6667, 0.1667, 0.2383], ["N", 0.8333, 0.5, 0.2383], ["N", 0.0, 0.8333, 0.2383], ["N", 1.0, 0.3333, 0.2383], ["H", 0.3333, 1.0, 0.2603], ["H", 0.1667, 0.1667, 0.2603], ["H", 0.3333, 0.5, 0.2603], ["H", 0.5, 0.8333, 0.2603], ["H", 0.6667, 0.6667, 0.2603], ["H", 0.6667, 0.1667, 0.2603], ["H", 0.8333, 0.5, 0.2603], ["H", 0.0, 0.8333, 0.2603], ["H", 1.0, 0.3333, 0.2603], ["Ga", 0.847, 0.5139, 0.6603], ["O", 0.3305, 0.0132, 0.6995], ["O", 0.1519, 0.8146, 0.9605], ["O", 0.84, 0.1969, 0.7958], ["Ga", 0.6611, 0.5085, 0.7091], ["O", 0.4352, 0.0252, 0.8027], ["O", 0.6422, 0.1707, 0.6988], ["O", 0.0127, 0.5009, 0.9612], ["O", 0.6455, 0.3355, 0.9608], ["O", 0.0076, 0.6513, 0.9056], ["Zr", 0.6559, 0.462, 0.9311], ["Ga", 0.3292, 0.342, 0.673], ["O", 0.1136, 0.2217, 0.8521], ["O", 0.071, 0.9315, 0.8663], ["Ga", 0.9179, 0.4786, 0.8867], ["O", 0.5161, 0.7366, 0.8444], ["Ga", 0.8013, 0.2005, 0.7192], ["O", 0.3187, 0.8716, 0.8545], ["Ga", 0.9859, 0.3349, 0.7708], ["O", 0.05, 0.4969, 0.7942], ["O", 0.2044, 0.8433, 0.6452], ["O", 0.8785, 0.8705, 0.7595], ["O", 0.6176, 0.6292, 0.9168], ["Ga", 0.0409, 0.8954, 0.7856], ["O", 0.5007, 0.3467, 0.6953], ["Ga", 0.2282, 0.2203, 0.939], ["O", 0.7063, 0.3452, 0.6445], ["O", 0.3574, 0.1544, 0.8504], ["O", 0.6456, 0.926, 0.8041], ["O", 0.0237, 0.0311, 0.9604], ["Ga", 0.4702, 0.8304, 0.7299], ["O", 0.1115, 0.6538, 0.6945], ["Ga", 0.803, 0.1587, 0.8363], ["O", 0.4437, 0.9425, 0.9591], ["Zr", 0.7227, 0.8102, 0.8234], ["Ga", 0.2307, 0.3946, 0.7295], ["O", 0.3682, 0.4312, 0.7594], ["O", 0.9528, 0.5939, 0.8509], ["O", 0.2936, 0.8124, 0.7423], ["Ga", 0.4979, 0.3714, 0.7672], ["O", 0.9019, 0.3351, 0.8528], ["O", 0.0086, 0.5343, 0.6431], ["O", 0.507, 0.0448, 0.6446], ["Ga", 0.3363, 0.0176, 0.66], ["O", 0.0694, 0.2373, 0.7535], ["O", 0.5411, 0.0023, 0.7517], ["Ga", 0.1641, 0.6637, 0.7715], ["O", 0.8401, 0.0169, 0.8487], ["O", 0.4535, 0.2009, 0.7492], ["O", 0.5955, 0.864, 0.9026], ["Ga", 0.4608, 0.6542, 0.6719], ["O", 0.3445, 0.4495, 0.8785], ["Ga", 0.3595, 0.5625, 0.847], ["O", 0.0182, 0.6564, 0.7447], ["O", 0.6531, 0.5165, 0.7493], ["Ga", 0.2618, 0.9834, 0.8714], ["O", 0.9087, 0.8066, 0.8153], ["Ga", 0.6933, 0.7108, 0.7513], ["Zr", 0.8314, 0.8438, 0.6722], ["Ga", 0.0047, 0.6549, 0.9434], ["O", 0.6203, 0.661, 0.7935], ["O", 0.3466, 0.4943, 0.6963], ["O", 0.3008, 0.128, 0.9618], ["O", 0.3021, 0.0294, 0.9084], ["Ga", 0.702, 0.0472, 0.7736], ["O", 0.4731, 0.6535, 0.9742], ["Ga", 0.5089, 0.1791, 0.8277], ["O", 0.8757, 0.9524, 0.9061], ["O", 0.1672, 0.2324, 0.7023], ["O", 0.6474, 0.7938, 0.649], ["O", 0.3215, 0.6514, 0.6448], ["Ga", 0.9421, 0.7545, 0.8519], ["O", 0.8311, 0.628, 0.9579], ["Ga", 0.7102, 0.7939, 0.8946], ["O", 0.9892, 0.8751, 0.7017], ["Zr", 0.9936, 0.0487, 0.7312], ["O", 0.4645, 0.4967, 0.6486], ["O", 0.1709, 0.3379, 0.9604], ["O", 0.326, 0.1713, 0.6475], ["Zr", 0.4478, 0.8699, 0.8267], ["O", 0.7652, 0.7354, 0.8624], ["O", 0.1581, 0.0819, 0.7999], ["Ga", 0.0229, 0.3536, 0.9431], ["O", 0.8725, 0.1826, 0.957], ["Ga", 0.1798, 0.6693, 0.6591], ["O", 0.4694, 0.8022, 0.6921], ["O", 0.699, 0.6918, 0.7061], ["Ga", 0.4848, 0.1857, 0.7106], ["O", 0.1671, 0.8261, 0.7893], ["O", 0.1781, 0.52, 0.855], ["O", 0.7378, 0.4169, 0.8997], ["Ga", 0.9988, 0.0553, 0.8748], ["O", 0.9641, 0.9628, 0.6432], ["O", 0.949, 0.3225, 0.6952], ["Ga", 0.028, 0.4946, 0.8327], ["O", 0.8304, 0.1639, 0.6462], ["O", 0.8206, 0.4978, 0.6991], ["Ga", 0.9846, 0.497, 0.7205], ["Ga", 0.6806, 0.1765, 0.6598], ["O", 0.6146, 0.1063, 0.842], ["O", 0.8942, 0.0428, 0.6924], ["Ga", 0.3024, 0.9761, 0.9439], ["Ga", 0.0077, 0.2171, 0.6736], ["O", 0.3452, 0.627, 0.9241], ["Zr", 0.1193, 0.8193, 0.7174], ["O", 0.3407, 0.4563, 0.815], ["O", 0.1518, 0.9785, 0.7474], ["O", 0.1146, 0.2037, 0.9074], ["Zr", 0.2679, 0.2416, 0.8236], ["O", 0.8311, 0.6638, 0.6473], ["O", 0.1436, 0.4997, 0.7429], ["O", 0.7011, 0.8884, 0.9595], ["O", 0.4812, 0.3057, 0.8052], ["O", 0.4217, 0.3748, 0.9335], ["Ga", 0.8717, 0.0183, 0.9425], ["Ga", 0.14, 0.3597, 0.8802], ["Zr", 0.5004, 0.8018, 0.9389], ["O", 0.5286, 0.7258, 0.7504], ["O", 0.8013, 0.0574, 0.7405], ["O", 0.3408, 0.7045, 0.7957], ["O", 0.1562, 0.3061, 0.6479], ["Ga", 0.4277, 0.598, 0.7828], ["Ga", 0.4198, 0.5196, 0.9142], ["O", 0.8565, 0.3446, 0.7457], ["Zr", 0.3443, 0.9933, 0.7654], ["O", 0.0188, 0.3895, 0.9047]]}, "definitions": "The barrier for holes is the channel's valence edge less the insulator's, and that for electrons is the insulator's conduction edge less the channel's. By our own rule, the glass's valence edge passes over one filled level for every 20 anions, which in oxides usually puts it 0.2 to 0.7 eV under the highest, and with nitrogen can put it further. Its conduction edge passes over up to as many empty levels that are spread over fewer than ten atoms.", "run_times": ["r²SCAN and HSE06 on the channel's crystal (4 atoms): 11 s on 16 vCPUs (Intel Xeon).", "melt, quench and vibrations of the glass with PET-MAD, 6 runs (117 atoms): 2,547 to 2,969 s each on 4 vCPUs (AMD EPYC).", "r²SCAN relaxation of the glass in the DFT code, 6 runs (117 atoms): 190 to 483 s each on 16 vCPUs (AMD EPYC, Intel Xeon).", "levels of the glass in the DFT code, once with HSE06 and twice with dielectric-dependent PBE0, 6 runs (117 atoms): 322 to 690 s each on 16 vCPUs (AMD EPYC, Intel Xeon).", "melt and quench of the insulator on the channel with PET-MAD, 10 runs (294 atoms): 1,564 to 2,361 s each on 16 vCPUs (AMD EPYC).", "r²SCAN relaxation of the stack in the DFT code, 10 runs (384 atoms): 300 to 1,093 s each on 16 vCPUs (AMD EPYC, Intel Xeon)."]}